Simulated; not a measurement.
{"formula": "MnIF", "space_group": "P2_1/c", "property": "orbital make-up of the electronic states", "method": {"name": "r²SCAN+U+rVV10 (U = 1.7 eV on Mn), with Löwdin's projections of the states", "program": "our DFT code", "known_error": "In our tests on eleven compounds of Cr to Ni, VASP's U, which acts on other orbitals than our DFT code's, gave the d states 1 to 9 points more of the valence edge, in one made the lowest empty state another band's, and moved the d states' centre up by up to 0.4 eV and the anion's p down by up to 0.6 in the five where those were compared, while another choice of orbitals often changes a share by 10 to 60% of itself."}, "notes": ["Our DFT code projects the states on free atoms' orbitals, made orthogonal by Löwdin's method, and our own script averages over energy, so counts and shares are approximate.", "A shell's centre is the mean energy of the middle 80% of its filled states, over all its element's atoms, and its marks are the means around their 10% and 90% points. Its count includes its share of the bonds, so a formally empty shell has one too.", "What a shell has below the lowest energy that is counted, as in the 2s bands of N, O and F, is left out, so its count can be short.", "Energies are from the valence-band top, and states are counted down to −12 eV. A shell may have gaps between its marks, so its centre is a mean and needn't be a level. Weight in a distant band can pull a mark far out, and the centre too.", "The U lowers the filled states of the shell that it acts on and raises the empty ones, so these figures depend on its size.", "The shares of the highest filled and the lowest empty state are means over any states that are degenerate with them. Those within 0.3 eV can differ, since a flatter band nearby can outweigh that state.", "The rest of the states lies in shells that aren't named, such as most elements' outer s, or in no orbital, as between the atoms. Most metals' empty p shells aren't projected on, so their neighbours' counts and shares take in part of that weight.", "These states are calculated without spin–orbit coupling, which would split I 5p.", "The remaining notes are on the crystal's structure and ground state.", "In our tests on five chlorides and bromides, the gap in r²SCAN with a U was up to 1.5 eV too narrow. We have tested no fluoride, whose gap may be several eV too narrow.", "With spin–orbit coupling a gap in r²SCAN+U+rVV10 is usually too narrow, so it needn't be nearer the real one than the gap without.", "r²SCAN+U+rVV10 can choose the wrong magnetic order, or give one to a crystal that really has none."], "caution": "The crystal's structure or ground state is in some doubt; see the notes after the results.", "structure": {"cell": {"a": 6.755, "b": 7.125, "c": 6.333, "beta": 110.11}, "sites": [["Mn", "4e", 0.02, 0.1347, 0.228], ["I", "4e", 0.3095, 0.0752, 0.6817], ["F", "4e", 0.097, 0.6366, 0.6301]], "relaxed_in": "r²SCAN+U+rVV10 (U = 1.7 eV on Mn)", "starting_structure": "a calculated one from the Alexandria database"}, "values": {"filled_shells": {"Mn 3d": {"electrons_per_atom": 5.2, "centre_eV": -3.09, "lower_mark_eV": -5.1, "upper_mark_eV": -1.3}, "I 5p": {"electrons_per_atom": 5.5, "centre_eV": -1.55, "lower_mark_eV": -3.4, "upper_mark_eV": -0.3}, "F 2p": {"electrons_per_atom": 5.7, "centre_eV": -5.1, "lower_mark_eV": -6.2, "upper_mark_eV": -2.8}}, "shares_within_0.3_eV_of_the_valence_band_top_percent": {"I 5p": 77, "Mn 3d": 17, "F 2p": 4, "the rest": 2}, "shares_within_0.3_eV_of_the_conduction_band_bottom_percent": {"Mn 3d": 85, "I 5p": 2, "F 2p": 1, "the rest": 13}, "shares_of_the_highest_filled_state_percent": {"I 5p": 75, "Mn 3d": 20, "F 2p": 4, "the rest": 1}, "shares_of_the_lowest_empty_state_percent": {"Mn 3d": 87, "I 5p": 2, "F 2p": 1, "the rest": 11}}, "ground_state": {"method": "r²SCAN+U+rVV10", "program": "our DFT code", "energy_above_hull_meV_per_atom": 53, "magnetic_order": "antiferromagnetic"}, "notes_on_the_results": {"notes": ["The remaining notes are on the crystal's structure and ground state.", "The ground state's band edges weren't searched for again with spin–orbit coupling, so its gap with that may be too wide."]}, "run_times": {"this_property": ["Our DFT code, r²SCAN+U+rVV10 single point with density of states (24 atoms, 48 k-points, 360-point k-mesh for the density of states, spin-polarised): 6.4 min on 16 vCPUs (Intel Xeon)."]}}